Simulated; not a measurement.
{"formula": "MnFeAl2", "space_group": "P4/mmm", "property": "core-level binding energy in X-ray photoemission", "of": {"line": "Fe 2p3/2"}, "method": {"name": "HSE06 without the valence electrons' spin–orbit coupling, with a core electron lifted to the Fermi level on one atom in a supercell of 32 atoms, and the valence electrons relaxed (ΔSCF)", "program": "dft", "known_error": "In our tests without moments, this calculation in HSE06 put 15 measured lines of elements past Ti too low by 0.4 to 2.8 eV, so only differences between one element's crystals should be set against measurements."}, "notes": ["The spins were started in the crystal's antiferromagnetic order. The calculated moment on Fe, if it is real, would split the line into a multiplet. The hole's spin is lined up with it in the cheaper way, and only that one energy is given. Whether the hole leaves its atom in the same spin state isn't checked.", "The energies are the calculation's own, with no measured line to set their scale. In the supercell, the DFT code's search for a lower state of the electrons was off. Satellites, vibrations and surfaces are left out.", "The remaining notes are on the crystal's structure and ground state.", "r²SCAN can give a metal moments that are too large, or that the real one lacks, and can choose the wrong order."], "structure": {"cell": {"a": 3.812, "c": 3.677}, "sites": [["Mn", "1a", 0, 0, 0], ["Fe", "1c", 0.5, 0.5, 0], ["Al", "2e", 0, 0.5, 0.5]], "relaxed_in": "r²SCAN", "starting_structure": "a calculated one from the Alexandria database"}, "values": {"binding_energy_from_the_fermi_level_eV": 705.27, "counted_from": "the Fermi level"}, "ground_state": {"method": "r²SCAN", "program": "dft", "energy_above_hull_meV_per_atom": 0, "magnetic_order": "antiferromagnetic"}, "notes_on_the_results": {"notes": ["The same calculation in plain r²SCAN gives 709.48 eV. Part of that difference is the core's own, and alike in all of the element's crystals."]}, "run_times": {"this_property": ["HSE06 single point (8 atoms, 300 k-points, spin-polarised): 67 s on 16 vCPUs (Intel Xeon).", "HSE06 ΔSCF core-level binding energy from a ground state and a core-hole run (32 atoms, 75 k-points, spin-polarised): 1.7 h on 16 vCPUs (Intel Xeon).", "r²SCAN single point (8 atoms, 300 k-points, spin-polarised): 12 s on 4 vCPUs (Intel Xeon).", "r²SCAN ΔSCF core-level binding energy from a ground state and a core-hole run (32 atoms, 75 k-points, spin-polarised): 76 s on 16 vCPUs (Intel Xeon).", "Together these used 28 vCPU-hours."]}}